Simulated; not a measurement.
{"material": "amorphous Ge₄₉Sb₁₂Se₃₉", "nominal_atomic_percent": {"Ge": 49.0, "Sb": 12.0, "Se": 39.0}, "how_its_cells_were_made": "A learned potential (a NEP) cooled 6 melts of about 100 atoms (starting temperature 1200 K) at 0.7 K/ps, under 0.3 GPa, and another, PET-MAD, annealed them. VASP, in r²SCAN+rVV10 without spin, then relaxed each glass's atoms and volume at 0 K. The melts were cooled under a load, which was chosen to bring six trial glasses near their measured densities. So fast a quench leaves more disorder than a real glass has, and the composition may really crystallise or unmix.", "cell": "Number 6 of 6. One cell's values scatter about the glass's.", "atoms_in_the_cell": {"Ge": 49, "Sb": 12, "Se": 39}, "structure": {"method": "A learned potential's quench, last relaxed in r²SCAN+rVV10 by our DFT code.", "cubic_cell_side_angstrom": 13.835, "positions_angstrom": {"Ge": [[4.48, 4.95, 4.95], [11.73, 1.21, 1.88], [5.93, 9.11, 6.68], [2.23, 11.67, 7.01], [9.68, 3.83, 0.75], [13.25, 9.43, 2.13], [0.64, 13.1, 3.62], [1.8, 1.42, 4.19], [4.81, 5.12, 0.2], [0.53, 2.62, 5.93], [7.44, 12.56, 12.13], [12.02, 0.92, 13.24], [1.73, 2.05, 10.41], [10.3, 6.72, 10.02], [4.04, 1.37, 5.23], [10.09, 4.23, 9.45], [4.75, 13.57, 9.57], [4.54, 4.04, 2.51], [5.19, 10.44, 0.67], [2.46, 11.38, 3.08], [8.61, 5.61, 4.17], [6.01, 10.03, 4.31], [4.21, 3.2, 6.84], [11.47, 8.08, 8.25], [13.48, 12.7, 13.0], [2.86, 6.93, 11.43], [7.35, 5.66, 7.79], [6.37, 3.43, 8.0], [12.93, 3.33, 2.58], [4.71, 12.03, 3.81], [13.12, 1.47, 7.73], [9.8, 12.85, 0.66], [1.58, 2.05, 0.07], [10.75, 12.87, 9.95], [4.11, 12.91, 5.98], [9.46, 3.41, 5.38], [2.37, 8.09, 0.7], [5.56, 4.21, 11.65], [1.0, 4.29, 9.42], [2.0, 4.23, 7.11], [11.98, 12.9, 3.16], [0.24, 8.79, 6.92], [10.16, 9.02, 6.32], [9.47, 9.98, 11.31], [2.59, 9.11, 4.08], [6.82, 6.83, 0.15], [2.41, 12.36, 9.38], [11.73, 12.4, 7.43], [0.07, 12.15, 5.94]], "Sb": [[5.98, 13.39, 1.96], [0.09, 13.75, 9.88], [8.57, 12.65, 3.17], [10.88, 7.2, 4.27], [12.98, 6.27, 12.94], [1.86, 3.38, 2.36], [7.68, 7.44, 9.79], [10.14, 1.44, 11.37], [2.85, 9.05, 6.82], [4.8, 10.29, 10.67], [6.47, 6.69, 5.49], [5.97, 1.98, 3.48]], "Se": [[3.27, 1.84, 12.21], [7.81, 5.09, 1.92], [7.62, 2.08, 6.49], [1.26, 13.7, 0.83], [0.49, 6.4, 10.4], [8.23, 12.09, 9.94], [2.24, 10.27, 10.69], [8.04, 0.89, 12.89], [8.16, 9.27, 7.78], [2.32, 5.94, 5.47], [2.66, 10.77, 0.73], [6.55, 2.48, 10.19], [12.54, 3.44, 9.12], [0.09, 8.63, 13.45], [10.7, 7.49, 12.28], [5.08, 12.27, 12.5], [2.49, 5.41, 13.44], [13.04, 6.65, 7.05], [10.9, 8.62, 2.14], [13.51, 2.83, 12.69], [8.47, 10.88, 13.53], [3.2, 1.43, 8.53], [9.6, 2.11, 2.53], [11.7, 5.19, 1.71], [11.61, 11.15, 11.38], [9.99, 11.42, 6.11], [7.63, 5.49, 12.05], [1.19, 7.52, 2.91], [4.17, 5.32, 10.01], [13.09, 9.76, 8.89], [8.06, 10.08, 3.13], [13.16, 10.02, 5.03], [12.69, 3.96, 4.86], [5.85, 12.56, 7.53], [5.18, 8.67, 12.65], [11.0, 0.87, 6.93], [4.7, 8.35, 3.05], [12.06, 11.61, 1.0], [9.69, 5.24, 7.18]]}}, "density": {"method": "The volume that VASP's r²SCAN+rVV10 gave after the learned potential's quench.", "known_error": "It was about 4% under the measured density in 32 chalcogenide glasses and films.", "g_per_cm3": 5.08}, "thermal_conductivity": {"method": "Calculated by the harmonic theory of Allen and Feldman, in r²SCAN+rVV10 without spin, by our plane-wave PAW DFT code. That relaxed the cell's atoms again at its volume, to 0.003 eV/Å, and found its force constants by perturbation theory, at 300 eV and Γ. They were interpolated to 4×4×4 wavevectors. The long-ranged forces of the Born charges are left out in this cell, where the filled and empty levels at that k-point, which may be a defect's, lie within 0.5 eV, and the levels there are smeared by 0.05 eV. A mode's diffusivity sums its couplings to the others by the heat flux, and we gave that sum's delta function a Gaussian's standard deviation of 0.42 meV, which is four spacings of the lower half of the modes. The modes have Bose–Einstein statistics, and the structure is frozen at every temperature. Anharmonicity, the long free paths of sound waves, any electrons' heat and a film's interfaces are left out.", "known_error": "It usually reads low, and it failed its check on changes. For about 35 chalcogenide glasses and films at room temperature, it gave a median of about 0.75 of the measured value, and 0.6 to 1.15 for eight in ten. Most bulk selenides read about 0.7, as did Ge₂Sb₂Te₅, the best-measured film, while one laboratory's films and two Te-rich glasses mostly read high. It followed the changes among bulk Ge–Ga–Se glasses, but among like tellurides it did worse than assuming none. Other temperatures are unchecked, and many such glasses soften or crystallise below 600 K.", "at_300_k_w_per_m_k": 0.19, "along_x_y_and_z_at_300_k_w_per_m_k": [0.186, 0.179, 0.206], "by_temperature_w_per_m_k": {"100 K": 0.169, "150 K": 0.181, "200 K": 0.186, "250 K": 0.189, "300 K": 0.19, "400 K": 0.192, "500 K": 0.193, "600 K": 0.193}}, "run_times": ["r²SCAN+rVV10 relaxation, perturbation theory and Allen–Feldman sums in our DFT code (100 atoms): 1,002 s on 16 vCPUs (AMD EPYC)."]}